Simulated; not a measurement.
{"material": "amorphous SiO₂/largely crystalline HfO₂ with an oxide layer of 50% Dy and 50% Pa", "family": "dipole layers between amorphous silica and largely crystalline hafnia", "design": {"dopant": "Dy", "codopant": "Pa", "share": 50}, "added_cations_1e14_per_cm2": {"Dy": 3.63, "Pa": 3.63}, "method": "Learned potentials made this structure. NEP89 quenched the two films, and PET-MAD relaxed them, and then, with every mass set to 25 u, melted the middle of the stack at 5000 K, held it at 3200 K for 4.5 ps, cooled it to 1400 K in 9 ps and then to 100 K, and relaxed it. r²SCAN in our DFT code at 500 eV (PAW, Γ point, dipole correction) then relaxed it for up to 12 steps, towards 0.12 eV/Å. Atoms tagged 0 stayed where the potentials put them, and those tagged 2 moved as one body. The undoped stacks' and crystalline oxides' values were calculated beforehand in our DFT code, with the same PAW files. A threshold shift is the vacuum step of a blank, which is the same stack with a layer of HfO₂, less this stack's. The learned potential is poor for open 4f shells, so it melted Y in place of Dy, and only the DFT relaxation tells the two apart. There Dy is trivalent, with its 4f electrons held in the core, so their levels are left out of the gap.", "check_against_measurements": "This method missed its check: for six elements, differences between mean shifts were 0.32 V off, where 0.25 was allowed and predicting no change gives 0.44. That supports a large change's direction, and not its size. The other quantities are unchecked. Measured with Dy alone, in other stacks: about −0.25 V from a 1 nm cap, of which an unknown share reached the interface (Van Elshocht et al., Journal of Vacuum Science and Technology B 27, 209, 2009). No measured shift was compared for Pa.", "limits": "There is no silicon channel, gate metal or fixed charge, and the layer was put at the interface by hand. The potentials have no explicit long-range electrostatics. PET-MAD's energies favour large dipoles more than r²SCAN's do, so it probably exaggerates differences between layers. The slab's free faces can set its gap. The melt's height is fixed by an assumed volume for each oxide, which the added thickness mostly repeats.", "note": "This is one small glass. Its step scatters from glass to glass by 0.6 to 1.2 V, depending on the layer, so only the mean of many is a prediction. A state's shares are as our DFT code divides it among the atoms, and another division would give other shares.", "caution": "Some of these results are doubtful; see the notes after them.", "zero_of_the_shifts": "The blank only adds HfO₂ to HfO₂, which should shift nothing, yet its vacuum step lies 0.26 ± 0.05 V from that of the stack with no layer, for an unknown cause. So the zero of these shifts is unsure by about that much, and those from the blank were mostly more negative than the measured ones. This layer's mean shift is negative from the blank and positive from the stack with no layer, so the calculation doesn't show which way it moves a threshold.", "threshold_shift_of_all_cells_V": {"mean": -0.192, "standard_error": 0.068, "cells": 128, "mean_from_the_stack_with_no_layer": 0.073}, "r2SCAN": {"vacuum_step_hafnia_less_silica_eV": -0.879, "slab_gap_eV": 2.322, "highest_filled_state_shares": {"Si": 0.0, "O": 0.95, "Hf": 0.05, "Dy": 0.0, "Pa": 0.0}, "lowest_empty_state_shares": {"Si": 0.0, "O": 0.1, "Hf": 0.0, "Dy": 0.0, "Pa": 0.9}, "threshold_shift_V": -0.815, "largest_force_left_eV_per_angstrom": 0.073, "dopants": {"Dy": {"effective_coordination_number": 5.68, "oxygen_bond_angstrom": 2.318, "share_of_its_oxygens_on_Si": 0.55, "share_of_its_oxygens_on_Hf": 0.73}, "Pa": {"effective_coordination_number": 5.11, "oxygen_bond_angstrom": 2.174, "share_of_its_oxygens_on_Si": 0.33, "share_of_its_oxygens_on_Hf": 0.79}}, "Si_O_Si_bridges": 38, "oxygens_on_one_Si": 20, "O_O_bonds": 0}, "structure_from_the_learned_potentials": {"cell_angstrom": [10.5, 10.5, 29.0], "elements": "Si O O O O O Si O O O O O Si Si O Si O O O Si O O O Si O Si Si Si O O Si Si O Si Si Si O O O Si Si O Si O O Si O O O O O Si O Si O O O O Si O Si O Si O O O O O O O O O O O O O O O Hf Hf O O O O O Hf Hf Hf Hf O O O O O O O Hf O Hf Hf O Hf O Hf Hf O O O O O Hf O O O O O O Hf O O O Hf O O Hf Hf O Hf O O Hf O Hf Hf O Hf O O O O O O Hf Hf O Dy O O O O O Pa O Pa O Dy Dy O O O O Pa Dy O Pa O O O", "tags": "110111110011111110000100100001110110001000001000001010101010001011100111111222121221212111212211212222212221112112122112121111122212212211122211111111111111111111111111", "positions_angstrom": [[0.815, 0.828, 10.96], [0.558, 6.374, 12.238], [5.498, 1.942, 7.651], [8.146, 9.357, 11.432], [6.978, 2.618, 12.804], [3.347, 7.655, 10.041], [2.354, 6.591, 9.319], [3.944, 4.32, 14.969], [8.62, 5.064, 6.552], [3.021, 6.167, 7.858], [4.557, 6.823, 14.772], [6.311, 4.526, 11.018], [6.774, 8.75, 10.854], [5.962, 3.839, 12.464], [0.85, 9.015, 13.78], [8.659, 2.32, 16.861], [8.888, 7.522, 13.292], [2.45, 4.68, 5.649], [6.457, 4.384, 7.88], [3.416, 8.642, 6.113], [3.221, 0.674, 7.291], [8.02, 5.799, 9.225], [1.993, 8.897, 6.908], [6.089, 3.212, 6.829], [8.508, 7.149, 18.65], [8.752, 9.887, 7.174], [2.376, 6.126, 6.343], [6.188, 8.374, 7.664], [5.011, 3.895, 5.826], [3.964, 1.223, 9.669], [1.301, 4.939, 11.748], [3.241, 3.679, 13.652], [9.232, 0.253, 5.874], [7.39, 5.725, 10.734], [9.519, 6.164, 12.832], [0.744, 7.982, 7.435], [3.233, 3.182, 7.644], [9.786, 8.64, 7.346], [0.999, 7.422, 8.938], [7.53, 5.58, 7.668], [8.826, 3.444, 6.453], [0.48, 1.343, 7.492], [0.002, 1.269, 5.932], [3.533, 9.895, 5.082], [1.972, 5.328, 10.298], [3.462, 3.5, 6.045], [7.404, 2.807, 5.981], [4.726, 8.61, 7.046], [8.807, 0.345, 8.493], [3.287, 2.171, 5.138], [0.368, 3.689, 11.991], [3.953, 1.818, 8.193], [2.134, 2.632, 14.19], [2.821, 0.724, 5.685], [2.525, 4.995, 12.899], [9.991, 2.781, 5.525], [4.43, 3.244, 12.593], [9.069, 2.975, 7.995], [10.217, 5.691, 15.606], [6.768, 6.92, 7.245], [9.789, 1.638, 8.552], [0.836, 6.633, 6.505], [5.241, 5.335, 14.937], [7.237, 9.408, 7.0], [5.576, 9.641, 11.592], [10.455, 1.822, 10.002], [2.252, 1.206, 11.666], [3.229, 7.18, 5.432], [1.272, 0.677, 5.171], [8.619, 5.368, 11.754], [6.078, 5.028, 13.573], [6.229, 8.769, 9.26], [5.863, 4.289, 18.891], [4.045, 0.783, 13.986], [4.13, 1.807, 17.809], [9.977, 5.455, 23.869], [1.92, 5.46, 23.908], [7.488, 3.712, 22.1], [4.688, 8.292, 16.294], [0.772, 0.205, 23.488], [9.482, 2.649, 15.492], [10.014, 3.704, 21.911], [1.921, 8.954, 23.908], [1.832, 7.385, 18.928], [4.721, 5.466, 23.85], [9.778, 0.428, 19.53], [3.352, 8.959, 22.373], [1.836, 5.728, 17.638], [9.346, 9.487, 13.215], [7.359, 9.816, 17.912], [4.723, 1.966, 23.851], [0.798, 9.553, 19.888], [10.014, 7.206, 21.912], [4.763, 7.211, 21.891], [6.045, 0.837, 19.398], [9.572, 1.181, 17.599], [8.605, 5.462, 22.396], [2.812, 8.75, 15.505], [8.604, 1.962, 22.395], [0.772, 7.207, 23.49], [7.49, 7.214, 22.1], [6.013, 0.214, 23.483], [4.722, 8.964, 23.847], [2.236, 0.428, 13.571], [0.773, 3.706, 23.49], [2.234, 0.206, 22.09], [4.762, 3.71, 21.895], [7.111, 1.969, 16.618], [8.752, 3.643, 17.9], [5.887, 7.486, 19.457], [6.014, 3.713, 23.483], [2.595, 3.932, 17.921], [1.788, 0.086, 17.355], [7.162, 5.464, 23.913], [3.432, 1.962, 20.302], [2.236, 3.71, 22.093], [9.977, 8.963, 23.867], [5.728, 0.698, 17.269], [3.452, 5.329, 20.145], [1.924, 1.956, 23.908], [4.594, 9.484, 17.997], [6.014, 7.214, 23.48], [8.482, 5.132, 20.239], [3.641, 9.042, 20.295], [3.85, 7.168, 19.516], [10.361, 7.663, 19.53], [9.774, 5.157, 14.118], [3.353, 1.959, 22.376], [7.164, 1.966, 23.918], [7.486, 0.216, 22.101], [4.077, 3.494, 19.208], [7.162, 8.965, 23.914], [3.352, 5.461, 22.375], [8.33, 8.368, 16.89], [2.233, 7.209, 22.088], [8.604, 8.965, 22.394], [8.686, 9.19, 20.246], [5.698, 9.956, 15.595], [0.886, 1.745, 19.413], [4.761, 0.212, 21.894], [9.982, 1.956, 23.864], [10.012, 0.203, 21.909], [0.825, 9.271, 15.968], [9.781, 3.821, 19.76], [6.719, 7.138, 11.139], [2.4, 7.41, 13.76], [3.788, 6.668, 17.538], [8.904, 6.26, 16.323], [8.816, 2.012, 20.269], [0.596, 4.551, 16.375], [0.908, 0.621, 15.114], [2.557, 0.285, 19.234], [0.942, 6.85, 15.68], [7.238, 5.514, 17.975], [9.307, 9.161, 15.347], [1.226, 2.334, 16.382], [6.064, 0.486, 13.463], [1.311, 10.022, 10.124], [10.403, 0.635, 12.311], [6.522, 7.463, 16.76], [3.012, 9.17, 12.469], [3.452, 9.764, 10.527], [9.253, 2.487, 13.292], [10.247, 8.65, 17.697], [6.27, 9.46, 19.85], [6.156, 4.963, 16.203], [8.23, 0.522, 13.774], [0.335, 5.471, 19.031]]}, "structure_after_r2SCAN": {"cell_angstrom": [10.5, 10.5, 29.0], "elements": "Si O O O O O Si O O O O O Si Si O Si O O O Si O O O Si O Si Si Si O O Si Si O Si Si Si O O O Si Si O Si O O Si O O O O O Si O Si O O O O Si O Si O Si O O O O O O O O O O O O O O O Hf Hf O O O O O Hf Hf Hf Hf O O O O O O O Hf O Hf Hf O Hf O Hf Hf O O O O O Hf O O O O O O Hf O O O Hf O O Hf Hf O Hf O O Hf O Hf Hf O Hf O O O O O O Hf Hf O Dy O O O O O Pa O Pa O Dy Dy O O O O Pa Dy O Pa O O O", "tags": "110111110011111110000100100001110110001000001000001010101010001011100111111222121221212111212211212222212221112112122112121111122212212211122211111111111111111111111111", "positions_angstrom": [[0.833, 0.901, 10.942], [0.472, 6.468, 12.044], [5.498, 1.942, 7.651], [8.093, 9.491, 11.284], [6.857, 2.714, 12.646], [3.315, 7.681, 10.058], [2.353, 6.604, 9.306], [3.916, 4.466, 14.87], [8.62, 5.064, 6.552], [3.021, 6.167, 7.858], [4.484, 6.975, 14.571], [6.206, 4.619, 10.886], [6.737, 8.81, 10.795], [5.85, 3.946, 12.336], [0.773, 9.101, 13.6], [8.482, 2.569, 16.6], [8.815, 7.656, 13.079], [2.45, 4.68, 5.649], [6.457, 4.384, 7.88], [3.416, 8.642, 6.113], [3.221, 0.674, 7.291], [8.03, 5.832, 9.207], [1.993, 8.897, 6.908], [6.089, 3.212, 6.829], [8.422, 7.422, 18.444], [8.752, 9.887, 7.174], [2.376, 6.126, 6.343], [6.188, 8.374, 7.664], [5.011, 3.895, 5.826], [3.976, 1.233, 9.672], [1.238, 5.017, 11.676], [3.164, 3.819, 13.588], [9.232, 0.253, 5.874], [7.336, 5.776, 10.682], [9.455, 6.281, 12.696], [0.744, 7.982, 7.435], [3.233, 3.182, 7.644], [9.786, 8.64, 7.346], [0.992, 7.433, 8.939], [7.53, 5.58, 7.668], [8.826, 3.444, 6.453], [0.48, 1.343, 7.492], [0.002, 1.269, 5.932], [3.533, 9.895, 5.082], [1.984, 5.328, 10.25], [3.462, 3.5, 6.045], [7.404, 2.807, 5.981], [4.726, 8.61, 7.046], [8.807, 0.345, 8.493], [3.287, 2.171, 5.138], [0.323, 3.759, 11.904], [3.953, 1.818, 8.193], [2.084, 2.754, 14.126], [2.821, 0.724, 5.685], [2.406, 5.139, 12.877], [9.991, 2.781, 5.525], [4.3, 3.418, 12.463], [9.069, 2.975, 7.995], [10.125, 5.902, 15.495], [6.768, 6.92, 7.245], [9.789, 1.638, 8.552], [0.836, 6.633, 6.505], [5.192, 5.494, 14.781], [7.237, 9.408, 7.0], [5.529, 9.685, 11.531], [10.502, 1.886, 9.958], [2.27, 1.238, 11.658], [3.229, 7.18, 5.432], [1.272, 0.677, 5.171], [8.526, 5.374, 11.728], [6.022, 5.141, 13.427], [6.158, 8.808, 9.232], [5.724, 4.541, 18.676], [4.1, 1.06, 14.045], [3.932, 1.978, 17.55], [9.851, 5.706, 23.571], [1.794, 5.712, 23.61], [7.362, 3.964, 21.802], [4.615, 8.46, 16.056], [0.646, 0.457, 23.19], [9.353, 2.876, 15.261], [9.888, 3.956, 21.613], [1.795, 9.206, 23.61], [1.729, 7.662, 18.673], [4.596, 5.718, 23.552], [9.703, 0.655, 19.224], [3.226, 9.211, 22.075], [1.741, 5.933, 17.458], [9.303, 9.615, 13.056], [7.189, 10.078, 17.704], [4.597, 2.218, 23.553], [0.746, 9.843, 19.638], [9.888, 7.458, 21.614], [4.637, 7.463, 21.593], [5.806, 1.082, 19.092], [9.382, 1.398, 17.304], [8.479, 5.714, 22.098], [2.757, 9.035, 15.233], [8.478, 2.214, 22.097], [0.646, 7.459, 23.192], [7.364, 7.466, 21.802], [5.887, 0.466, 23.185], [4.596, 9.216, 23.549], [2.32, 0.578, 13.613], [0.648, 3.958, 23.192], [2.108, 0.458, 21.792], [4.636, 3.961, 21.597], [6.945, 2.187, 16.324], [8.592, 3.876, 17.648], [5.774, 7.735, 19.166], [5.888, 3.965, 23.185], [2.51, 4.142, 17.651], [1.667, 0.216, 17.149], [7.036, 5.716, 23.615], [3.244, 2.222, 20.024], [2.11, 3.961, 21.795], [9.851, 9.214, 23.569], [5.564, 0.908, 16.952], [3.293, 5.566, 19.844], [1.798, 2.208, 23.61], [4.453, 9.729, 17.705], [5.888, 7.466, 23.182], [8.338, 5.343, 19.916], [3.582, 9.3, 20.008], [3.736, 7.413, 19.266], [10.274, 7.936, 19.308], [9.763, 5.356, 14.008], [3.228, 2.211, 22.078], [7.039, 2.217, 23.62], [7.36, 0.468, 21.803], [3.953, 3.728, 18.947], [7.036, 9.217, 23.616], [3.226, 5.713, 22.077], [8.204, 8.618, 16.68], [2.108, 7.461, 21.79], [8.478, 9.217, 22.096], [8.56, 9.465, 19.961], [5.737, 10.044, 15.353], [0.774, 2.029, 18.943], [4.635, 0.464, 21.596], [9.856, 2.208, 23.566], [9.886, 0.454, 21.611], [0.728, 9.418, 15.786], [9.672, 4.035, 19.471], [6.705, 7.205, 11.092], [2.316, 7.541, 13.597], [3.685, 6.911, 17.293], [8.821, 6.54, 16.158], [8.728, 2.231, 19.975], [0.45, 4.742, 16.28], [0.796, 0.766, 14.948], [2.53, 0.518, 18.938], [0.893, 7.038, 15.582], [7.112, 5.812, 17.863], [9.231, 9.314, 15.139], [1.001, 2.473, 16.322], [6.053, 0.614, 13.3], [1.334, 10.074, 10.122], [10.337, 0.753, 12.207], [6.427, 7.659, 16.597], [3.073, 9.315, 12.464], [3.437, 9.802, 10.517], [9.162, 2.612, 13.103], [10.084, 8.998, 17.521], [6.16, 9.736, 19.602], [6.136, 5.206, 16.041], [8.181, 0.66, 13.609], [0.245, 5.727, 18.86]]}, "notes_on_the_results": {"known_limit": "Where our DFT code holds a lanthanide's 4f shell in the core, it uses pslibrary's PAW files with an added f projector. That projector was set by agreement with VASP, so a repeat in VASP isn't wholly independent. "}, "run_times": ["melt and quench of 2 cells with the learned potential PET-MAD, 64 runs (168 atoms): 2,068 to 5,717 s each on 4 vCPUs (AMD EPYC, Intel Xeon).", "r²SCAN relaxation in our DFT code, 128 runs (168 atoms): 324 to 1,745 s each on 16 vCPUs (AMD EPYC, Intel Xeon).", "HSE06 single point in our DFT code, 4 runs (168 atoms): 558 to 1,203 s each on 16 vCPUs (AMD EPYC, Intel Xeon)."]}